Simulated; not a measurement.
{"formula": "MgRuSn", "space_group": "Imma", "property": "Mössbauer parameters", "of": {"nucleus": "119Sn"}, "method": {"name": "r²SCAN", "program": "dft", "known_error": "In our tests its isomer shifts missed 27 measured ones by 0.12 mm/s on average, and its splittings were typically a quarter off, and too large for tin(II)."}, "notes": ["The parameters are for atoms at rest. Velocities are for the γ ray of 23.87 keV. The splitting has the sign of eQVzz, for the excited level's tabulated quadrupole moment Q of −132 mb (Stone, IAEA, INDC(NDS)-0833, 2021).", "The isomer shift is against CaSnO₃ or SnO₂, from the density at the nucleus by a straight line that is fitted to the measured shifts of 27 sites. How well it ranks similar crystals hasn't been tested.", "Spin–orbit coupling is left out, which can move the gradients at and beside Sn. In our tests it moved some heavy elements' by next to nothing, and Bi's in Bi₂Se₃ by over half."], "structure": {"cell": {"a": 6.001, "b": 6.418, "c": 6.271}, "sites": [["Mg", "4a", 0, 0, 0], ["Ru", "4c", 0.25, 0.25, 0.25], ["Sn", "4b", 0, 0, 0.5]], "relaxed_in": "r²SCAN", "starting_structure": "a calculated one from the Alexandria database"}, "values": {"sites": {"Sn": {"isomer_shift_mm_per_s": 1.76, "quadrupole_splitting_mm_per_s": -2.9, "Vzz_1e21_V_per_m2": 34.6, "asymmetry": 0.23, "Vzz_axis": "at 85° to its shortest bond (to Ru)"}}}, "ground_state": {"method": "r²SCAN", "program": "dft", "energy_above_hull_meV_per_atom": 55, "magnetic_order": "none"}, "notes_on_the_results": {"notes": ["By Löwdin's projections, Sn's valence shell holds 1.45 s and 2.95 p electrons, of which the p orbital along the axis of Vzz holds 0.78 electrons, and the two across it 1.09 each on average. These counts move charge from anions to cations, so they compare only between sites with like neighbours, and to about 0.03 electron. In our tests such counts followed large changes of a gradient, but not always those of about 10%. In a few test crystals an s electron was worth about +3.6 mm/s of shift, and a p electron −0.4.", "The remaining notes are on the crystal's structure and ground state.", "The crystal lies 55 meV per atom above another structure of this formula, one from OQMD in space group P4/nmm."]}, "run_times": {"this_property": ["r²SCAN single point with electric field gradients, 2 runs (6 atoms): 11 s (12×12×12 k-mesh) and 23 s (15×15×15 k-mesh) on 16 vCPUs (Intel Xeon).", "r²SCAN single point (6 atoms, 9×9×9 k-mesh): 27 s on 4 vCPUs (Intel Xeon).", "Together these used 11 vCPU-minutes."]}}